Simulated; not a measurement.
{"formula": "Sc3NiRh2In3", "space_group": "P-62m", "property": "relaxed structure and formation energy", "method": {"name": "r²SCAN", "program": "dft", "known_error": "On alloys and other crystals with few anions or none in our tests, it missed measured formation enthalpies by 0.05 eV per atom and volumes by 1.5% on average. Its competing phases and elements may have used any of our builds. Put on one zero, their energies agreed within 0.13 meV per atom in nine of ten, but about one magnetic run in fifty ended in another state."}, "notes": ["A learned potential took the relaxation's first steps, and DFT finished it. No distortion of lower symmetry was looked for, except any that an order of spins or orbitals brings, so the crystal may be unstable against one.", "The hull is built from a list of measured and predicted phases of these elements, in the same method. Most of those were relaxed by a learned potential and then loosely by DFT, which in a few left the potential's cell as it was.", "In our tests the cohesive energies of 22 transition metals missed by 0.4 eV per atom on average, and a compound carries its elements' errors in proportion.", "The states at the Fermi level are averaged over about 0.1 eV.", "The formation energy is relative to hcp Sc (ferromagnetic in r²SCAN, unlike the real metal; the moments lower that metal by about 40 meV per Sc atom), ferromagnetic fcc Ni, fcc Rh and tetragonal In.", "Our list of phases has no other structure of this formula, so none was compared."], "structure": {"cell": {"a": 7.458, "c": 3.422}, "sites": [["Sc", "3f", 0.4048, 0, 0], ["Ni", "1a", 0, 0, 0], ["Rh", "2d", "1/3", "2/3", 0.5], ["In", "3g", 0.7401, 0, 0.5]], "relaxed_in": "r²SCAN", "before_relaxation": {"source": "a calculated one from the Alexandria database", "space_group": "P-62m", "cell": {"a": 7.661, "c": 3.301}, "sites": [["Sc", "3f", 0.4003, 0, 0], ["Ni", "1a", 0, 0, 0], ["Rh", "2d", "1/3", "2/3", 0.5], ["In", "3g", 0.7344, 0, 0.5]]}}, "values": {"formation_energy_eV_per_atom": -0.704, "energy_above_hull_meV_per_atom": 32, "cohesive_energy_eV_per_atom": 4.57, "band_gap_eV": 0.0, "states_at_fermi_level_per_eV_per_atom": 0.64, "unenhanced_sommerfeld_coefficient_mJ_per_K2_per_mol_of_atoms": 1.51, "density_g_per_cm3": 7.49, "volume_Å3_per_atom": 18.31, "magnetic_order": "none", "dimensions_of_bonding": 3, "is_polar": false, "nearest_neighbours_Å": {"Ni–In": 2.59, "Rh–In": 2.8, "Sc–Rh": 2.84}, "neighbours": {"Sc": "4 Rh at 2.84 Å, 1 Ni at 3.02 Å, 6 In (2 at 3.03 and 4 at 3.15 Å) and 2 Sc at 3.42 Å", "Ni": "6 In at 2.59 Å and 3 Sc at 3.02 Å", "Rh": "3 In at 2.80 Å and 6 Sc at 2.84 Å", "In": "2 Ni at 2.59 Å, 2 Rh at 2.80 Å and 6 Sc (2 at 3.03 and 4 at 3.15 Å)"}, "shortest_distances_of_other_pairs_Å": {"In–In": 3.36, "Ni–Ni": 3.42, "Rh–Rh": 3.42}, "lowest_mixture_of_other_formulas": [{"formula": "Sc3Ni2In4", "space_group": "P-6", "share_of_atoms": 0.5, "formation_energy_eV_per_atom": -0.542, "structure_is_from": "our own calculations"}, {"formula": "ScRh2In", "space_group": "Fm-3m", "share_of_atoms": 0.222, "formation_energy_eV_per_atom": -0.926, "structure_is_from": "the Materials Project"}, {"formula": "Sc3Rh4In", "space_group": "Im-3m", "share_of_atoms": 0.191, "formation_energy_eV_per_atom": -1.007, "structure_is_from": "our own calculations"}, {"formula": "Sc5Rh2In4", "space_group": "Pbam", "share_of_atoms": 0.087, "formation_energy_eV_per_atom": -0.769, "structure_is_from": "the Materials Project"}], "energy_above_that_mixture_meV_per_atom": 32}, "notes_on_the_results": {"notes": ["No lower state came from starting with parallel or opposed spins."]}, "run_times": {"relaxation_and_ground_state": ["The learned potential PET-OMat, first guess at the structure, which DFT may not use (9 atoms): 13 s on 4 vCPUs (AMD EPYC).", "r²SCAN single point, 10 runs: from 13 s (9 atoms, 360 k-points, light settings) to 3.0 min (18 atoms, 5×5×5 k-mesh, spin-polarised, light settings) on 4 vCPUs (AMD EPYC), summing to 6.6 min.", "r²SCAN single point (18 atoms, 180 k-points, spin-polarised, light settings): 35 s on 16 vCPUs (AMD EPYC).", "r²SCAN relaxation (9 atoms, 275 k-points, 6 steps): 42 s on 4 vCPUs (AMD EPYC).", "r²SCAN single point with band energies (9 atoms, 324 k-points, bands at 140 k-points): 8 s on 16 vCPUs (AMD EPYC).", "Together these used 41 vCPU-minutes."]}}